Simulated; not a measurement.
{"formula": "Ir2Zn3", "space_group": "C2/m", "property": "plasma frequency and Fermi velocity", "method": {"name": "r²SCAN", "program": "The DFT code and BoltzTraP2 26.3.1", "known_error": "In our tests on 28 metals, its plasma frequencies missed the measured ones by 13% in the median and were mostly too high, most of all in the magnets Fe and FeSn, at 1.7 and 2.6 times the measured."}, "notes": ["BoltzTraP2 interpolated the bands from 770 irreducible k-points. The sums over the Fermi surface are at 300 K, without spin–orbit coupling. The plasma frequency is Drude's, unscreened. All electrons are taken to have one mean free path λ, which isn't calculated. Correlations that make electrons heavier are left out."], "values": {"plasma_frequency_eV": 4.4, "rms_fermi_velocity_1e5_m_per_s": 4.95, "resistivity_times_mean_free_path_1e-16_ohm_m2": 13.3, "lowest_plasma_frequency_eV": 3.73, "highest_plasma_frequency_eV": 4.92, "resistivity_times_mean_free_path_along_best_axis_1e-16_ohm_m2": 11.6, "resistivity_times_mean_free_path_along_worst_axis_1e-16_ohm_m2": 17.4}, "structure": {"cell": {"a": 8.61, "b": 2.796, "c": 6.68, "beta": 120.21}, "sites": [["Ir", "4i", 0.2071, 0, 0.8078], ["Zn", "2a", 0, 0, 0], ["Zn", "4i", 0.3975, 0, 0.5843]], "relaxed_in": "r²SCAN", "starting_structure": "a calculated one from the Alexandria database"}, "ground_state": {"method": "r²SCAN", "program": "dft", "energy_above_hull_meV_per_atom": 92, "magnetic_order": "none"}, "notes_on_the_results": {"notes": ["The plasma frequency is 4.92 eV at 5° from a, 4.47 along b and 3.73 at 5° from the normal to the ab plane, with a root mean square of 4.40. On their own k-mesh, these sums have 0.42 states per eV and atom at the Fermi level.", "The resistivity times λ is 11.6 × 10⁻¹⁶ Ω m² at 3° from a, 12.3 along b and 17.4 at 3° from the normal to the ab plane, with a harmonic mean of 13.3."]}, "run_times": {"this_property": ["r²SCAN single point with band energies, 2 runs (5 atoms, 735 k-points): 18 s (bands at 295 k-points) and 22 s (bands at 320 k-points) on 4 vCPUs (AMD EPYC).", "r²SCAN single point with band energies (5 atoms, 735 k-points, bands at 770 k-points): 7 s on 16 vCPUs (AMD EPYC).", "BoltzTraP2, band interpolation and Boltzmann transport, 2 runs (5 atoms, 5 bands): 5 s (770 irreducible k-points) and 6 s (295 irreducible k-points) on 4 vCPUs (AMD EPYC).", "Together these used 5.3 vCPU-minutes."]}}